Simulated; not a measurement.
{"formula": "Zr3Rh2CuAl3", "space_group": "P-62m", "property": "Bader charges", "method": {"name": "r²SCAN, with Bader's analysis of the density", "program": "our DFT code", "known_error": "In our tests on over 100 crystals, our DFT code's and VASP's mean charges of an element differed by 0.01 e in the median, and by about 0.3 e at most, in perchlorates, where our DFT code's match a calculation with all the electrons."}, "notes": ["A Bader charge is not an oxidation state: in a salt it's usually smaller, and in an alloy it also counts how the atoms share the space.", "Our own script averages the atoms' charges, and gives any maximum of the density on a bond between two like atoms of a non-metal or metalloid to those atoms.", "Electrons between the atoms, as in an electride, count as an atom's unless the density has a maximum there."], "structure": {"cell": {"a": 7.163, "c": 3.434}, "sites": [["Zr", "3f", 0.4057, 0, 0], ["Rh", "2d", "1/3", "2/3", 0.5], ["Cu", "1a", 0, 0, 0], ["Al", "3g", 0.7478, 0, 0.5]], "relaxed_in": "r²SCAN", "starting_structure": "a calculated one from the Open Quantum Materials Database"}, "values": {"mean_charges_e": {"Zr": 1.57, "Rh": -2.38, "Cu": -2.55, "Al": 0.87}, "mean_basin_volumes_Å3": {"Zr": 14.1, "Rh": 25.3, "Cu": 23.8, "Al": 12.0}}, "ground_state": {"method": "r²SCAN", "program": "our DFT code", "energy_above_hull_meV_per_atom": 7, "magnetic_order": "none"}, "run_times": {"this_property": ["Our DFT code, r²SCAN single point with Bader charges (9 atoms, 686 k-points): 33 s on 4 vCPUs (AMD EPYC)."]}}